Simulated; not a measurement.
{"formula": "Cs2TeO3", "space_group": "P321", "property": "electric field gradients and quadrupole couplings", "method": {"name": "r²SCAN+rVV10", "program": "dft", "known_error": "In our tests on 74 crystals, 83 quadrupole couplings of various elements lay typically 10% from the measured ones, and within 25% four times in five, though small ones can be far off."}, "notes": ["The gradients are for atoms at rest. Vzz is the tensor's principal value of largest size. A coupling is the size of eQVzz/h, for the isotope's tabulated quadrupole moment Q (Stone, IAEA, INDC(NDS)-0833, 2021). A site's number counts its element's sites in the structure's order.", "Spin–orbit coupling is left out, which can move the gradients at and beside Te. In our tests it moved some heavy elements' by next to nothing, and Bi's in Bi₂Se₃ by over half.", "The remaining notes are on the crystal's structure and ground state.", "The gap in r²SCAN+rVV10 is typically 20 to 30% too narrow, by our tests."], "values": {"sites": {"Cs1": {"Vzz_1e21_V_per_m2": -5.36, "asymmetry": 0.0, "isotope": "133Cs", "quadrupole_coupling_size_MHz": 0.445, "highest_NQR_line_MHz": 0.095}, "Cs2": {"Vzz_1e21_V_per_m2": -7.86, "asymmetry": 0.0, "isotope": "133Cs", "quadrupole_coupling_size_MHz": 0.652, "highest_NQR_line_MHz": 0.14}, "Cs3": {"Vzz_1e21_V_per_m2": 1.32, "asymmetry": 0.0, "isotope": "133Cs", "quadrupole_coupling_size_MHz": 0.109, "highest_NQR_line_MHz": 0.023}, "Te": {"Vzz_1e21_V_per_m2": -37.5, "asymmetry": 0.0}, "O": {"Vzz_1e21_V_per_m2": 10.5, "asymmetry": 0.13, "Vzz_axis": "towards a neighbouring Te", "isotope": "17O", "quadrupole_coupling_size_MHz": 6.49, "highest_NQR_line_MHz": 1.94}}}, "structure": {"cell": {"a": 6.721, "c": 7.867}, "sites": [["Cs", "1a", 0, 0, 0], ["Cs", "1b", 0, 0, 0.5], ["Cs", "2d", "1/3", "2/3", 0.1342], ["Te", "2d", "1/3", "2/3", 0.6573], ["O", "6g", 0.14, 0.3898, 0.7653]], "relaxed_in": "r²SCAN+rVV10", "starting_structure": "a calculated one from the Materials Project"}, "ground_state": {"method": "r²SCAN+rVV10", "program": "dft", "energy_above_hull_meV_per_atom": 0, "magnetic_order": "none"}, "notes_on_the_results": {"notes": ["Among the atoms of O, Vzz lies along 6 different directions.", "By Löwdin's projections, O's p orbital along the axis of Vzz holds 1.45 electrons, and the two across it 1.76 each on average. These counts move charge from anions to cations, so they compare only between sites with like neighbours, and to about 0.03 electron. In our tests such counts followed large changes of a gradient, but not always those of about 10%."]}, "run_times": {"this_property": ["r²SCAN+rVV10 single point with electric field gradients (12 atoms, 144 k-points): 40 s on 4 vCPUs (Intel Xeon).", "r²SCAN+rVV10 single point (12 atoms, 144 k-points): 26 s on 4 vCPUs (AMD EPYC).", "Together these used 4.4 vCPU-minutes."]}}